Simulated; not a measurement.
{"series": "O K edges: perfect cells of amorphous InGaZnO₄ of low density (5.24 g/cm³)", "what_changes": "the cell, or the atom", "about": "These values are gathered from the members' own records, and the series may have further members that aren't given here. A pair of members is compared in the methods that have both. The methods disagree on it if two put it in opposite orders, each by more than any stated margin, and it's otherwise too close to tell if one is within that margin. Signs are counted likewise. A percentage is null where the mean size is within the margin. Agreement between methods doesn't show that they're right.", "quantities": [{"quantity": "the edge of an O drawn at random, in eV", "methods_and_checks": ["Plane-wave PAW DFT in VASP 6.6.1, with the potentials In_d, Ga_d_GW, Zn, O and H, at 450 eV, in a periodic amorphous cell of about 72 metal atoms, made self-consistent at the one k-point (¼, ¼, ¼). Each run begins with a rough one in PBEsol, which in a charged cell gives a BRMIX warning, as it starts from neutral atoms. Every run is a single point at a structure that r²SCAN relaxed in our DFT code, in a cell that a learned potential had quenched. The O K edge is the absorption of X-rays by one O's 1s electron, in the dipole approximation, as the mean of three polarisations. The cell is made self-consistent, without spin, with a whole 1s electron or half of one taken from that O and from the cell, in the meta-GGA r²SCAN or LAK. With that density held, the empty levels are found at four special k-points. A line's energy is its level, plus the cost in total energy of the whole hole in the same functional, plus one constant for each method, which puts crystalline ZnO's highest peak at 537.6 eV, the median of seven published spectra, which span 1.1 eV. Lines are Gaussians, 1 eV wide at half height, and there are no vibrations or excitations of a second electron. Everything is for 528 to 548 eV. The edge is where the cross-section first reaches 0.25 Mb, the mean energy is weighted by it, and a peak is a maximum that stands out by 3% of the highest. An initial-state shift is the depth of r²SCAN's 1s level with no hole, less the mean in the perfect cell. The O were drawn at random. In, Ga and Zn count as bonded to O within 2.65, 2.35 and 2.5 Å, and to H within 2.45, 2.2 and 2.25, and H to O within 1.3. At three sites in r²SCAN with a whole hole, a 3×3×3 mesh in place of the four k-points changed the cross-section by 1% on average, and moved the edge and peaks by at most 0.1 eV, though a faint peak can come or go. No larger cell was tried, and no second code has repeated a spectrum. Six measured peaks of crystalline β-Ga₂O₃, In₂O₃ and Mg(OH)₂ were compared with our nearest ones. On the scale that we had fixed beforehand, from the highest peaks of ZnO and MgO, r²SCAN's with a whole hole were 1.0 eV off on average, or 30% of the peaks' spacing, which misses our bar of 15%. That matched different peaks of MgO, so after seeing the spectra we set the scale here on ZnO alone. On it the miss is 0.5 eV (15%) with a whole hole in either functional, which is no fresh test. Half a hole does as well on the oxides, but gives no separate first peak in the hydroxide. The heights weren't checked, and we found no measured spectrum of a film like these or of a defect."], "members": [{"member": "cell 1, O 109 (InGaZn)", "r²SCAN, whole hole": 531.71, "r²SCAN, half a hole": 531.6, "LAK, whole hole": 531.65}, {"member": "cell 1, O 143 (InGaZn)", "r²SCAN, whole hole": 531.73, "r²SCAN, half a hole": 531.73, "LAK, whole hole": 531.63}, {"member": "cell 1, O 145 (InZn3)", "r²SCAN, whole hole": 532.44, "r²SCAN, half a hole": 532.46, "LAK, whole hole": 532.26}, {"member": "cell 1, O 148 (In2Zn2)", "r²SCAN, whole hole": 531.67, "r²SCAN, half a hole": 531.57, "LAK, whole hole": 531.45}, {"member": "cell 1, O 155 (In2Zn)", "r²SCAN, whole hole": 531.39, "r²SCAN, half a hole": 531.31, "LAK, whole hole": 531.27}, {"member": "cell 1, O 162 (InGaZn2)", "r²SCAN, whole hole": 531.95, "r²SCAN, half a hole": 531.8, "LAK, whole hole": 531.78}, {"member": "cell 1, O 167 (InGaZn)", "r²SCAN, whole hole": 531.74, "r²SCAN, half a hole": 531.64, "LAK, whole hole": 531.64}, {"member": "cell 1, O 75 (Ga3)", "r²SCAN, whole hole": 532.86, "r²SCAN, half a hole": 533.12, "LAK, whole hole": 532.86}, {"member": "cell 2, O 101 (InGa2Zn)", "r²SCAN, whole hole": 532.83, "r²SCAN, half a hole": 532.88, "LAK, whole hole": 532.75}, {"member": "cell 2, O 105 (Ga2Zn)", "r²SCAN, whole hole": 532.41, "r²SCAN, half a hole": 532.67, "LAK, whole hole": 532.28}, {"member": "cell 2, O 109 (Ga3)", "r²SCAN, whole hole": 533.1, "r²SCAN, half a hole": 533.22, "LAK, whole hole": 533.05}, {"member": "cell 2, O 123 (In3)", "r²SCAN, whole hole": 531.37, "r²SCAN, half a hole": 531.25, "LAK, whole hole": 531.33}, {"member": "cell 2, O 135 (Ga2Zn2)", "r²SCAN, whole hole": 533.25, "r²SCAN, half a hole": 533.3, "LAK, whole hole": 533.19}, {"member": "cell 2, O 143 (InGaZn2)", "r²SCAN, whole hole": 532.3, "r²SCAN, half a hole": 532.2, "LAK, whole hole": 532.24}, {"member": "cell 2, O 84 (InGaZn)", "r²SCAN, whole hole": 531.78, "r²SCAN, half a hole": 531.76, "LAK, whole hole": 531.75}, {"member": "cell 2, O 85 (In2Zn2)", "r²SCAN, whole hole": 531.81, "r²SCAN, half a hole": 531.73, "LAK, whole hole": 531.74}, {"member": "cell 3, O 115 (InGa2)", "r²SCAN, whole hole": 532.1, "r²SCAN, half a hole": 532.06, "LAK, whole hole": 532.03}, {"member": "cell 3, O 122 (In4)", "r²SCAN, whole hole": 531.53, "r²SCAN, half a hole": 531.37, "LAK, whole hole": 531.45}, {"member": "cell 3, O 127 (InGa2)", "r²SCAN, whole hole": 532.32, "r²SCAN, half a hole": 532.43, "LAK, whole hole": 532.22}, {"member": "cell 3, O 130 (InGa2)", "r²SCAN, whole hole": 532.54, "r²SCAN, half a hole": 532.57, "LAK, whole hole": 532.49}, {"member": "cell 3, O 135 (InGaZn)", "r²SCAN, whole hole": 532.26, "r²SCAN, half a hole": 532.35, "LAK, whole hole": 532.12}, {"member": "cell 3, O 155 (InZn2)", "r²SCAN, whole hole": 531.57, "r²SCAN, half a hole": 531.47, "LAK, whole hole": 531.37}, {"member": "cell 3, O 88 (Ga2Zn)", "r²SCAN, whole hole": 532.92, "r²SCAN, half a hole": 533.07, "LAK, whole hole": 532.8}, {"member": "cell 3, O 92 (InGaZn)", "r²SCAN, whole hole": 532.03, "r²SCAN, half a hole": 531.99, "LAK, whole hole": 531.91}, {"member": "cell 4, O 102 (Ga2Zn)", "r²SCAN, whole hole": 532.84, "r²SCAN, half a hole": 533.09, "LAK, whole hole": 532.67}, {"member": "cell 4, O 104 (In2Zn2)", "r²SCAN, whole hole": 531.7, "r²SCAN, half a hole": 531.41, "LAK, whole hole": 531.64}, {"member": "cell 4, O 112 (In3Zn)", "r²SCAN, whole hole": 531.76, "r²SCAN, half a hole": 531.54, "LAK, whole hole": 531.68}, {"member": "cell 4, O 125 (GaZn2)", "r²SCAN, whole hole": 532.17, "r²SCAN, half a hole": 532.24, "LAK, whole hole": 531.98}, {"member": "cell 4, O 147 (In2Ga)", "r²SCAN, whole hole": 531.89, "r²SCAN, half a hole": 531.88, "LAK, whole hole": 531.87}, {"member": "cell 4, O 79 (InGaZn)", "r²SCAN, whole hole": 532.58, "r²SCAN, half a hole": 532.69, "LAK, whole hole": 532.37}, {"member": "cell 4, O 87 (InGaZn)", "r²SCAN, whole hole": 531.7, "r²SCAN, half a hole": 531.64, "LAK, whole hole": 531.62}, {"member": "cell 4, O 90 (In2Ga)", "r²SCAN, whole hole": 531.64, "r²SCAN, half a hole": 531.57, "LAK, whole hole": 531.58}, {"member": "cell 5, O 106 (GaZn2)", "r²SCAN, whole hole": 532.2, "r²SCAN, half a hole": 532.19, "LAK, whole hole": 532.2}, {"member": "cell 5, O 110 (Zn4)", "r²SCAN, whole hole": 531.76, "r²SCAN, half a hole": 531.61, "LAK, whole hole": 531.54}, {"member": "cell 5, O 119 (InZn3)", "r²SCAN, whole hole": 532.08, "r²SCAN, half a hole": 531.97, "LAK, whole hole": 531.96}, {"member": "cell 5, O 120 (InGaZn2)", "r²SCAN, whole hole": 532.2, "r²SCAN, half a hole": 532.19, "LAK, whole hole": 532.16}, {"member": "cell 5, O 146 (In3Ga)", "r²SCAN, whole hole": 531.66, "r²SCAN, half a hole": 531.45, "LAK, whole hole": 531.62}, {"member": "cell 5, O 148 (InGaZn)", "r²SCAN, whole hole": 532.25, "r²SCAN, half a hole": 532.38, "LAK, whole hole": 532.17}, {"member": "cell 5, O 80 (InGaZn)", "r²SCAN, whole hole": 531.72, "r²SCAN, half a hole": 531.68, "LAK, whole hole": 531.62}, {"member": "cell 5, O 94 (In2Zn2)", "r²SCAN, whole hole": 532.23, "r²SCAN, half a hole": 532.2, "LAK, whole hole": 532.17}, {"member": "cell 6, O 102 (In2Ga)", "r²SCAN, whole hole": 531.98, "r²SCAN, half a hole": 531.91, "LAK, whole hole": 532.01}, {"member": "cell 6, O 117 (InGa2Zn)", "r²SCAN, whole hole": 532.85, "r²SCAN, half a hole": 532.82, "LAK, whole hole": 532.79}, {"member": "cell 6, O 123 (In2Zn2)", "r²SCAN, whole hole": 531.87, "r²SCAN, half a hole": 531.68, "LAK, whole hole": 531.85}, {"member": "cell 6, O 127 (InGaZn)", "r²SCAN, whole hole": 531.74, "r²SCAN, half a hole": 531.77, "LAK, whole hole": 531.78}, {"member": "cell 6, O 139 (In2Zn2)", "r²SCAN, whole hole": 532.03, "r²SCAN, half a hole": 531.93, "LAK, whole hole": 531.96}, {"member": "cell 6, O 154 (Ga2Zn)", "r²SCAN, whole hole": 532.84, "r²SCAN, half a hole": 533.08, "LAK, whole hole": 532.64}, {"member": "cell 6, O 161 (In2GaZn)", "r²SCAN, whole hole": 532.05, "r²SCAN, half a hole": 531.91, "LAK, whole hole": 532.02}, {"member": "cell 6, O 89 (GaZn2)", "r²SCAN, whole hole": 532.08, "r²SCAN, half a hole": 532.28, "LAK, whole hole": 531.93}, {"member": "cell 7, O 130 (Ga3)", "r²SCAN, whole hole": 533.14, "r²SCAN, half a hole": 533.13, "LAK, whole hole": 533.09}, {"member": "cell 7, O 142 (Ga2Zn2)", "r²SCAN, whole hole": 533.02, "r²SCAN, half a hole": 533.19, "LAK, whole hole": 532.86}, {"member": "cell 7, O 145 (In2GaZn)", "r²SCAN, whole hole": 532.15, "r²SCAN, half a hole": 532.16, "LAK, whole hole": 532.02}, {"member": "cell 7, O 150 (InGa2)", "r²SCAN, whole hole": 532.15, "r²SCAN, half a hole": 532.21, "LAK, whole hole": 532.0}, {"member": "cell 7, O 157 (InGaZn)", "r²SCAN, whole hole": 531.53, "r²SCAN, half a hole": 531.43, "LAK, whole hole": 531.44}, {"member": "cell 7, O 164 (Ga2Zn)", "r²SCAN, whole hole": 532.79, "r²SCAN, half a hole": 532.98, "LAK, whole hole": 532.65}, {"member": "cell 7, O 87 (InGa2)", "r²SCAN, whole hole": 532.28, "r²SCAN, half a hole": 532.19, "LAK, whole hole": 532.21}, {"member": "cell 7, O 98 (Ga2Zn)", "r²SCAN, whole hole": 532.59, "r²SCAN, half a hole": 532.84, "LAK, whole hole": 532.52}, {"member": "cell 8, O 100 (In2Zn2)", "r²SCAN, whole hole": 531.76, "r²SCAN, half a hole": 531.76, "LAK, whole hole": 531.6}, {"member": "cell 8, O 138 (GaZn2)", "r²SCAN, whole hole": 532.35, "r²SCAN, half a hole": 532.48, "LAK, whole hole": 532.19}, {"member": "cell 8, O 161 (GaZn3)", "r²SCAN, whole hole": 532.58, "r²SCAN, half a hole": 532.6, "LAK, whole hole": 532.46}, {"member": "cell 8, O 73 (In3)", "r²SCAN, whole hole": 531.46, "r²SCAN, half a hole": 531.37, "LAK, whole hole": 531.39}, {"member": "cell 8, O 82 (InGa2)", "r²SCAN, whole hole": 532.19, "r²SCAN, half a hole": 532.08, "LAK, whole hole": 532.08}, {"member": "cell 8, O 84 (InGaZn)", "r²SCAN, whole hole": 531.45, "r²SCAN, half a hole": 531.25, "LAK, whole hole": 531.39}, {"member": "cell 8, O 98 (In3Ga)", "r²SCAN, whole hole": 532.05, "r²SCAN, half a hole": 532.0, "LAK, whole hole": 531.96}, {"member": "cell 8, O 99 (In4)", "r²SCAN, whole hole": 531.54, "r²SCAN, half a hole": 531.35, "LAK, whole hole": 531.51}], "agreement": {"margin": 0.1, "all methods": {"on_each_member's_sign": {"agree": 64, "disagree": 0}, "on_each_pair's_order": {"agree": 1635, "disagree": 10, "too_close_to_tell": 371}}, "r²SCAN, half a hole against r²SCAN, whole hole": {"on_each_member's_sign": {"agree": 64, "disagree": 0}, "on_each_pair's_order": {"agree": 1687, "disagree": 1, "too_close_to_tell": 328}, "mean_difference": -0.0122, "mean_absolute_difference_as_percent_of_the_mean_size": 0.0, "mean_absolute_difference_in_changes_between_members_as_percent_of_their_mean_size": 26.7}, "LAK, whole hole against r²SCAN, whole hole": {"on_each_member's_sign": {"agree": 64, "disagree": 0}, "on_each_pair's_order": {"agree": 1690, "disagree": 0, "too_close_to_tell": 326}, "mean_difference": -0.0938, "mean_absolute_difference_as_percent_of_the_mean_size": 0.0, "mean_absolute_difference_in_changes_between_members_as_percent_of_their_mean_size": 12.3}}}, {"quantity": "the mean energy of an O drawn at random, in eV", "methods_and_checks": ["Plane-wave PAW DFT in VASP 6.6.1, with the potentials In_d, Ga_d_GW, Zn, O and H, at 450 eV, in a periodic amorphous cell of about 72 metal atoms, made self-consistent at the one k-point (¼, ¼, ¼). Each run begins with a rough one in PBEsol, which in a charged cell gives a BRMIX warning, as it starts from neutral atoms. Every run is a single point at a structure that r²SCAN relaxed in our DFT code, in a cell that a learned potential had quenched. The O K edge is the absorption of X-rays by one O's 1s electron, in the dipole approximation, as the mean of three polarisations. The cell is made self-consistent, without spin, with a whole 1s electron or half of one taken from that O and from the cell, in the meta-GGA r²SCAN or LAK. With that density held, the empty levels are found at four special k-points. A line's energy is its level, plus the cost in total energy of the whole hole in the same functional, plus one constant for each method, which puts crystalline ZnO's highest peak at 537.6 eV, the median of seven published spectra, which span 1.1 eV. Lines are Gaussians, 1 eV wide at half height, and there are no vibrations or excitations of a second electron. Everything is for 528 to 548 eV. The edge is where the cross-section first reaches 0.25 Mb, the mean energy is weighted by it, and a peak is a maximum that stands out by 3% of the highest. An initial-state shift is the depth of r²SCAN's 1s level with no hole, less the mean in the perfect cell. The O were drawn at random. In, Ga and Zn count as bonded to O within 2.65, 2.35 and 2.5 Å, and to H within 2.45, 2.2 and 2.25, and H to O within 1.3. At three sites in r²SCAN with a whole hole, a 3×3×3 mesh in place of the four k-points changed the cross-section by 1% on average, and moved the edge and peaks by at most 0.1 eV, though a faint peak can come or go. No larger cell was tried, and no second code has repeated a spectrum. Six measured peaks of crystalline β-Ga₂O₃, In₂O₃ and Mg(OH)₂ were compared with our nearest ones. On the scale that we had fixed beforehand, from the highest peaks of ZnO and MgO, r²SCAN's with a whole hole were 1.0 eV off on average, or 30% of the peaks' spacing, which misses our bar of 15%. That matched different peaks of MgO, so after seeing the spectra we set the scale here on ZnO alone. On it the miss is 0.5 eV (15%) with a whole hole in either functional, which is no fresh test. Half a hole does as well on the oxides, but gives no separate first peak in the hydroxide. The heights weren't checked, and we found no measured spectrum of a film like these or of a defect."], "members": [{"member": "cell 1, O 109 (InGaZn)", "r²SCAN, whole hole": 538.47, "r²SCAN, half a hole": 538.79, "LAK, whole hole": 538.41}, {"member": "cell 1, O 143 (InGaZn)", "r²SCAN, whole hole": 538.43, "r²SCAN, half a hole": 538.78, "LAK, whole hole": 538.35}, {"member": "cell 1, O 145 (InZn3)", "r²SCAN, whole hole": 538.57, "r²SCAN, half a hole": 538.9, "LAK, whole hole": 538.49}, {"member": "cell 1, O 148 (In2Zn2)", "r²SCAN, whole hole": 538.51, "r²SCAN, half a hole": 538.79, "LAK, whole hole": 538.46}, {"member": "cell 1, O 155 (In2Zn)", "r²SCAN, whole hole": 538.18, "r²SCAN, half a hole": 538.41, "LAK, whole hole": 538.1}, {"member": "cell 1, O 162 (InGaZn2)", "r²SCAN, whole hole": 538.84, "r²SCAN, half a hole": 539.13, "LAK, whole hole": 538.8}, {"member": "cell 1, O 167 (InGaZn)", "r²SCAN, whole hole": 538.36, "r²SCAN, half a hole": 538.57, "LAK, whole hole": 538.3}, {"member": "cell 1, O 75 (Ga3)", "r²SCAN, whole hole": 539.19, "r²SCAN, half a hole": 539.66, "LAK, whole hole": 539.2}, {"member": "cell 2, O 101 (InGa2Zn)", "r²SCAN, whole hole": 538.44, "r²SCAN, half a hole": 538.82, "LAK, whole hole": 538.4}, {"member": "cell 2, O 105 (Ga2Zn)", "r²SCAN, whole hole": 538.5, "r²SCAN, half a hole": 538.9, "LAK, whole hole": 538.41}, {"member": "cell 2, O 109 (Ga3)", "r²SCAN, whole hole": 538.84, "r²SCAN, half a hole": 539.31, "LAK, whole hole": 538.81}, {"member": "cell 2, O 123 (In3)", "r²SCAN, whole hole": 538.18, "r²SCAN, half a hole": 538.29, "LAK, whole hole": 538.14}, {"member": "cell 2, O 135 (Ga2Zn2)", "r²SCAN, whole hole": 538.69, "r²SCAN, half a hole": 539.16, "LAK, whole hole": 538.65}, {"member": "cell 2, O 143 (InGaZn2)", "r²SCAN, whole hole": 538.33, "r²SCAN, half a hole": 538.69, "LAK, whole hole": 538.3}, {"member": "cell 2, O 84 (InGaZn)", "r²SCAN, whole hole": 538.53, "r²SCAN, half a hole": 538.77, "LAK, whole hole": 538.49}, {"member": "cell 2, O 85 (In2Zn2)", "r²SCAN, whole hole": 538.7, "r²SCAN, half a hole": 538.97, "LAK, whole hole": 538.65}, {"member": "cell 3, O 115 (InGa2)", "r²SCAN, whole hole": 538.51, "r²SCAN, half a hole": 538.96, "LAK, whole hole": 538.5}, {"member": "cell 3, O 122 (In4)", "r²SCAN, whole hole": 538.36, "r²SCAN, half a hole": 538.46, "LAK, whole hole": 538.36}, {"member": "cell 3, O 127 (InGa2)", "r²SCAN, whole hole": 538.52, "r²SCAN, half a hole": 538.95, "LAK, whole hole": 538.46}, {"member": "cell 3, O 130 (InGa2)", "r²SCAN, whole hole": 538.25, "r²SCAN, half a hole": 538.64, "LAK, whole hole": 538.22}, {"member": "cell 3, O 135 (InGaZn)", "r²SCAN, whole hole": 538.43, "r²SCAN, half a hole": 538.83, "LAK, whole hole": 538.36}, {"member": "cell 3, O 155 (InZn2)", "r²SCAN, whole hole": 538.4, "r²SCAN, half a hole": 538.61, "LAK, whole hole": 538.39}, {"member": "cell 3, O 88 (Ga2Zn)", "r²SCAN, whole hole": 538.99, "r²SCAN, half a hole": 539.48, "LAK, whole hole": 538.92}, {"member": "cell 3, O 92 (InGaZn)", "r²SCAN, whole hole": 538.34, "r²SCAN, half a hole": 538.67, "LAK, whole hole": 538.26}, {"member": "cell 4, O 102 (Ga2Zn)", "r²SCAN, whole hole": 538.76, "r²SCAN, half a hole": 539.26, "LAK, whole hole": 538.69}, {"member": "cell 4, O 104 (In2Zn2)", "r²SCAN, whole hole": 538.11, "r²SCAN, half a hole": 538.28, "LAK, whole hole": 538.04}, {"member": "cell 4, O 112 (In3Zn)", "r²SCAN, whole hole": 538.54, "r²SCAN, half a hole": 538.75, "LAK, whole hole": 538.53}, {"member": "cell 4, O 125 (GaZn2)", "r²SCAN, whole hole": 538.65, "r²SCAN, half a hole": 539.05, "LAK, whole hole": 538.56}, {"member": "cell 4, O 147 (In2Ga)", "r²SCAN, whole hole": 538.57, "r²SCAN, half a hole": 538.85, "LAK, whole hole": 538.53}, {"member": "cell 4, O 79 (InGaZn)", "r²SCAN, whole hole": 538.25, "r²SCAN, half a hole": 538.6, "LAK, whole hole": 538.14}, {"member": "cell 4, O 87 (InGaZn)", "r²SCAN, whole hole": 538.61, "r²SCAN, half a hole": 538.89, "LAK, whole hole": 538.58}, {"member": "cell 4, O 90 (In2Ga)", "r²SCAN, whole hole": 538.58, "r²SCAN, half a hole": 538.77, "LAK, whole hole": 538.58}, {"member": "cell 5, O 106 (GaZn2)", "r²SCAN, whole hole": 538.85, "r²SCAN, half a hole": 539.24, "LAK, whole hole": 538.82}, {"member": "cell 5, O 110 (Zn4)", "r²SCAN, whole hole": 538.5, "r²SCAN, half a hole": 538.79, "LAK, whole hole": 538.43}, {"member": "cell 5, O 119 (InZn3)", "r²SCAN, whole hole": 538.49, "r²SCAN, half a hole": 538.67, "LAK, whole hole": 538.42}, {"member": "cell 5, O 120 (InGaZn2)", "r²SCAN, whole hole": 538.56, "r²SCAN, half a hole": 538.93, "LAK, whole hole": 538.54}, {"member": "cell 5, O 146 (In3Ga)", "r²SCAN, whole hole": 538.44, "r²SCAN, half a hole": 538.69, "LAK, whole hole": 538.45}, {"member": "cell 5, O 148 (InGaZn)", "r²SCAN, whole hole": 538.76, "r²SCAN, half a hole": 539.15, "LAK, whole hole": 538.65}, {"member": "cell 5, O 80 (InGaZn)", "r²SCAN, whole hole": 538.44, "r²SCAN, half a hole": 538.69, "LAK, whole hole": 538.37}, {"member": "cell 5, O 94 (In2Zn2)", "r²SCAN, whole hole": 538.52, "r²SCAN, half a hole": 538.78, "LAK, whole hole": 538.48}, {"member": "cell 6, O 102 (In2Ga)", "r²SCAN, whole hole": 538.27, "r²SCAN, half a hole": 538.52, "LAK, whole hole": 538.26}, {"member": "cell 6, O 117 (InGa2Zn)", "r²SCAN, whole hole": 538.29, "r²SCAN, half a hole": 538.7, "LAK, whole hole": 538.27}, {"member": "cell 6, O 123 (In2Zn2)", "r²SCAN, whole hole": 538.54, "r²SCAN, half a hole": 538.79, "LAK, whole hole": 538.5}, {"member": "cell 6, O 127 (InGaZn)", "r²SCAN, whole hole": 538.58, "r²SCAN, half a hole": 538.94, "LAK, whole hole": 538.5}, {"member": "cell 6, O 139 (In2Zn2)", "r²SCAN, whole hole": 538.35, "r²SCAN, half a hole": 538.58, "LAK, whole hole": 538.31}, {"member": "cell 6, O 154 (Ga2Zn)", "r²SCAN, whole hole": 538.7, "r²SCAN, half a hole": 539.24, "LAK, whole hole": 538.62}, {"member": "cell 6, O 161 (In2GaZn)", "r²SCAN, whole hole": 538.74, "r²SCAN, half a hole": 539.07, "LAK, whole hole": 538.76}, {"member": "cell 6, O 89 (GaZn2)", "r²SCAN, whole hole": 538.48, "r²SCAN, half a hole": 538.9, "LAK, whole hole": 538.37}, {"member": "cell 7, O 130 (Ga3)", "r²SCAN, whole hole": 539.02, "r²SCAN, half a hole": 539.59, "LAK, whole hole": 539.01}, {"member": "cell 7, O 142 (Ga2Zn2)", "r²SCAN, whole hole": 538.6, "r²SCAN, half a hole": 539.09, "LAK, whole hole": 538.55}, {"member": "cell 7, O 145 (In2GaZn)", "r²SCAN, whole hole": 538.5, "r²SCAN, half a hole": 538.76, "LAK, whole hole": 538.46}, {"member": "cell 7, O 150 (InGa2)", "r²SCAN, whole hole": 538.82, "r²SCAN, half a hole": 539.22, "LAK, whole hole": 538.76}, {"member": "cell 7, O 157 (InGaZn)", "r²SCAN, whole hole": 538.71, "r²SCAN, half a hole": 539.05, "LAK, whole hole": 538.7}, {"member": "cell 7, O 164 (Ga2Zn)", "r²SCAN, whole hole": 538.64, "r²SCAN, half a hole": 539.18, "LAK, whole hole": 538.59}, {"member": "cell 7, O 87 (InGa2)", "r²SCAN, whole hole": 538.62, "r²SCAN, half a hole": 539.03, "LAK, whole hole": 538.6}, {"member": "cell 7, O 98 (Ga2Zn)", "r²SCAN, whole hole": 538.45, "r²SCAN, half a hole": 538.88, "LAK, whole hole": 538.38}, {"member": "cell 8, O 100 (In2Zn2)", "r²SCAN, whole hole": 538.35, "r²SCAN, half a hole": 538.61, "LAK, whole hole": 538.29}, {"member": "cell 8, O 138 (GaZn2)", "r²SCAN, whole hole": 538.63, "r²SCAN, half a hole": 538.98, "LAK, whole hole": 538.51}, {"member": "cell 8, O 161 (GaZn3)", "r²SCAN, whole hole": 538.42, "r²SCAN, half a hole": 538.83, "LAK, whole hole": 538.37}, {"member": "cell 8, O 73 (In3)", "r²SCAN, whole hole": 538.01, "r²SCAN, half a hole": 538.16, "LAK, whole hole": 537.98}, {"member": "cell 8, O 82 (InGa2)", "r²SCAN, whole hole": 538.42, "r²SCAN, half a hole": 538.8, "LAK, whole hole": 538.34}, {"member": "cell 8, O 84 (InGaZn)", "r²SCAN, whole hole": 538.36, "r²SCAN, half a hole": 538.7, "LAK, whole hole": 538.33}, {"member": "cell 8, O 98 (In3Ga)", "r²SCAN, whole hole": 538.35, "r²SCAN, half a hole": 538.64, "LAK, whole hole": 538.34}, {"member": "cell 8, O 99 (In4)", "r²SCAN, whole hole": 538.22, "r²SCAN, half a hole": 538.36, "LAK, whole hole": 538.25}], "agreement": {"margin": 0.1, "all methods": {"on_each_member's_sign": {"agree": 64, "disagree": 0}, "on_each_pair's_order": {"agree": 1224, "disagree": 20, "too_close_to_tell": 772}}, "r²SCAN, half a hole against r²SCAN, whole hole": {"on_each_member's_sign": {"agree": 64, "disagree": 0}, "on_each_pair's_order": {"agree": 1302, "disagree": 4, "too_close_to_tell": 710}, "mean_difference": 0.333, "mean_absolute_difference_as_percent_of_the_mean_size": 0.1, "mean_absolute_difference_in_changes_between_members_as_percent_of_their_mean_size": 51.5}, "LAK, whole hole against r²SCAN, whole hole": {"on_each_member's_sign": {"agree": 64, "disagree": 0}, "on_each_pair's_order": {"agree": 1351, "disagree": 0, "too_close_to_tell": 665}, "mean_difference": -0.0464, "mean_absolute_difference_as_percent_of_the_mean_size": 0.0, "mean_absolute_difference_in_changes_between_members_as_percent_of_their_mean_size": 15.5}}}]}